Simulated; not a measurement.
{"formula": "Rb4BiF", "space_group": "Cmcm", "property": "Bader charges", "method": {"name": "r²SCAN+rVV10, with Bader's analysis of the density", "program": "our DFT code", "known_error": "In our tests on over 100 crystals, our DFT code's and VASP's mean charges of an element differed by 0.01 e in the median, and by about 0.3 e at most, in perchlorates, where our DFT code's match a calculation with all the electrons."}, "notes": ["Sites are numbered by element in the order of the structure's list, and are given only where an element's atoms differ by 0.05 e or more.", "A Bader charge is not an oxidation state: in a salt it's usually smaller, and in an alloy it also counts how the atoms share the space.", "Our own script averages the atoms' charges, and gives any maximum of the density on a bond between two like atoms of a non-metal or metalloid to those atoms.", "The values leave out spin–orbit coupling.", "The remaining notes are on the crystal's structure and ground state.", "The ground state's two gaps alone don't show whether spin–orbit coupling has inverted the bands.", "Without spin–orbit coupling, the gap in r²SCAN+rVV10 of a compound of Pb, Bi or Po can be far wider than the real one, as it is in PbTe and Bi₂Te₃.", "With spin–orbit coupling a gap in r²SCAN+rVV10 is usually too narrow, unless the bands are inverted, so it needn't be nearer the real one than the gap without."], "values": {"mean_charges_e": {"Rb": 0.72, "Bi": -1.98, "F": -0.89}, "charges_of_unlike_sites_e": {"Rb1": 0.76, "Rb2": 0.73, "Rb3": 0.69}, "mean_basin_volumes_Å3": {"Rb": 32.4, "Bi": 80.7, "F": 17.8}}, "structure": {"cell": {"a": 5.999, "b": 19.37, "c": 7.857}, "sites": [["Rb", "4a", 0, 0, 0], ["Rb", "4c", 0, 0.4244, 0.25], ["Rb", "8f", 0, 0.1898, 0.4993], ["Bi", "4c", 0, 0.6246, 0.25], ["F", "4c", 0, 0.9045, 0.25]], "relaxed_in": "r²SCAN+rVV10", "starting_structure": "a calculated one from the Alexandria database"}, "ground_state": {"method": "r²SCAN+rVV10", "program": "our DFT code", "energy_above_hull_meV_per_atom": 7, "magnetic_order": "none"}, "run_times": {"this_property": ["Our DFT code, r²SCAN+rVV10 single point with Bader charges (12 atoms, 120 k-points): 16 s on 16 vCPUs (Intel Xeon)."]}}